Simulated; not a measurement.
{"formula": "CsCdPdF5", "space_group": "Imma", "property": "electric field gradients and quadrupole couplings", "method": {"name": "r²SCAN", "program": "dft", "known_error": "In our tests on 74 crystals, 83 quadrupole couplings of various elements lay typically 10% from the measured ones, and within 25% four times in five, though small ones can be far off."}, "notes": ["The gradients are for atoms at rest. Vzz is the tensor's principal value of largest size. A coupling is the size of eQVzz/h, for the isotope's tabulated quadrupole moment Q (Stone, IAEA, INDC(NDS)-0833, 2021). A site's number counts its element's sites in the structure's order.", "The remaining notes are on the crystal's structure and ground state.", "In our tests on compounds of Rh, Ir, Pd, Pt or Au with oxygen or a halogen, the gap in r²SCAN was typically 30 to 50% narrower than HSE06's, which may itself be too wide."], "structure": {"cell": {"a": 6.645, "b": 7.973, "c": 10.79}, "sites": [["Cs", "4e", 0, 0.25, 0.6086], ["Cd", "4a", 0, 0, 0], ["Pd", "4c", 0.25, 0.25, 0.25], ["F", "4e", 0, 0.25, 0.9124], ["F", "16j", 0.2415, 0.0752, 0.3791]], "relaxed_in": "r²SCAN", "starting_structure": "a calculated one, made by putting other elements into a structure from the Materials Project or the Crystallography Open Database and relaxing it with the learned potential PET-OMat"}, "values": {"sites": {"Cs": {"Vzz_1e21_V_per_m2": -5.43, "asymmetry": 0.42, "Vzz_axis": "along b", "isotope": "133Cs", "quadrupole_coupling_size_MHz": 0.451, "highest_NQR_line_MHz": 0.095}, "Cd": {"Vzz_1e21_V_per_m2": 5.02, "asymmetry": 0.66}, "Pd": {"Vzz_1e21_V_per_m2": null}, "F1": {"Vzz_1e21_V_per_m2": 7.09, "asymmetry": 0.45}, "F2": {"Vzz_1e21_V_per_m2": 13.8, "asymmetry": 0.35}}}, "ground_state": {"method": "r²SCAN", "program": "dft", "energy_above_hull_meV_per_atom": 20, "magnetic_order": "none"}, "notes_on_the_results": {"notes": ["In 10²¹ V/m², Vzz comes out as −27.8 (asymmetry 0.00) at Pd. That isn't given as a value, since it's what is left of large parts that cancel, on which our codes have disagreed."]}, "run_times": {"this_property": ["r²SCAN single point with electric field gradients (16 atoms, 144 k-points): 34 s on 4 vCPUs (Intel Xeon)."]}}